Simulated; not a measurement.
{"formula": "CuZnSe2", "space_group": "P3m1", "property": "plasma frequency and Fermi velocity", "method": {"name": "r²SCAN", "program": "The DFT code and BoltzTraP2 26.3.1", "known_error": "In our tests on 28 metals, its plasma frequencies missed the measured ones by 13% in the median and were mostly too high, most of all in the magnets Fe and FeSn, at 1.7 and 2.6 times the measured."}, "notes": ["BoltzTraP2 interpolated the bands from 294 irreducible k-points. The sums over the Fermi surface are at 300 K, without spin–orbit coupling. The plasma frequency is Drude's, unscreened. All electrons are taken to have one mean free path λ, which isn't calculated. Correlations that make electrons heavier are left out."], "caution": "The crystal's structure or ground state is in some doubt; see the notes after the results.", "structure": {"cell": {"a": 3.887, "c": 6.551}, "sites": [["Cu", "1a", 0, 0, 0], ["Zn", "1b", "1/3", "2/3", 0.494], ["Se", "1a", 0, 0, 0.6332], ["Se", "1b", "1/3", "2/3", 0.1212]], "relaxed_in": "r²SCAN", "starting_structure": "a calculated one from the Alexandria database"}, "values": {"plasma_frequency_eV": 3.28, "rms_fermi_velocity_1e5_m_per_s": 4.38, "resistivity_times_mean_free_path_1e-16_ohm_m2": 20.6, "lowest_plasma_frequency_eV": 2.71, "highest_plasma_frequency_eV": 3.53, "resistivity_times_mean_free_path_along_best_axis_1e-16_ohm_m2": 17.5, "resistivity_times_mean_free_path_along_worst_axis_1e-16_ohm_m2": 32.1}, "ground_state": {"method": "r²SCAN", "program": "dft", "energy_above_hull_meV_per_atom": 50, "magnetic_order": "none"}, "notes_on_the_results": {"notes": ["The plasma frequency is 3.53 eV in the ab plane and 2.71 along c, with a root mean square of 3.28. On their own k-mesh, these sums have 0.46 states per eV and atom at the Fermi level.", "The resistivity times λ is 17.5 × 10⁻¹⁶ Ω m² in the ab plane and 32.1 along c, with a harmonic mean of 20.6.", "The remaining notes are on the crystal's structure and ground state.", "Another structure of this formula, one from Alexandria in space group R3m, lies 10 meV per atom below the crystal."]}, "run_times": {"this_property": ["r²SCAN single point with band energies, 3 runs (4 atoms, 600 k-points): from 16 s (bands at 107 k-points) to 32 s (bands at 320 k-points) on 4 vCPUs (Intel Xeon), summing to 68 s.", "BoltzTraP2, band interpolation and Boltzmann transport, 2 runs (4 atoms, 5 bands): 4 s (107 irreducible k-points) and 5 s (294 irreducible k-points) on 4 vCPUs (AMD EPYC).", "Together these used 5.1 vCPU-minutes."]}}